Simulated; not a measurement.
{"formula": "Na3NO4", "space_group": "Pbca", "property": "electric field gradients and quadrupole couplings", "method": {"name": "r²SCAN", "program": "dft", "known_error": "In our tests on 74 crystals, 83 quadrupole couplings of various elements lay typically 10% from the measured ones, and within 25% four times in five, though small ones can be far off."}, "notes": ["The gradients are for atoms at rest. Vzz is the tensor's principal value of largest size. A coupling is the size of eQVzz/h, for the isotope's tabulated quadrupole moment Q (Stone, IAEA, INDC(NDS)-0833, 2021). A site's number counts its element's sites in the structure's order.", "The remaining notes are on the crystal's structure and ground state.", "The gap in r²SCAN is typically 20 to 30% too narrow, by our tests."], "caution": "Some of these results are doubtful; see the notes after them.", "structure": {"cell": {"a": 8.546, "b": 9.542, "c": 9.055}, "sites": [["Na", "8c", 0.047, 0.105, 0.1232], ["Na", "8c", 0.12, 0.6481, 0.0396], ["Na", "8c", 0.1988, 0.113, 0.7414], ["N", "8c", 0.2088, 0.1197, 0.4001], ["O", "8c", 0.1016, 0.0198, 0.3568], ["O", "8c", 0.1334, 0.2368, 0.4546], ["O", "8c", 0.1933, 0.5657, 0.5074], ["O", "8c", 0.2024, 0.6585, 0.2788]], "relaxed_in": "r²SCAN", "starting_structure": "a calculated one from the Materials Project"}, "values": {"sites": {"Na1": {"Vzz_1e21_V_per_m2": 1.56, "asymmetry": 0.09, "Vzz_axis": "at 59° to its shortest bond (to O)", "isotope": "23Na", "quadrupole_coupling_size_MHz": 3.93, "highest_NQR_line_MHz": 1.97}, "Na2": {"Vzz_1e21_V_per_m2": 1.07, "asymmetry": 0.33, "Vzz_axis": "at 50° to its shortest bond (to O)", "isotope": "23Na", "quadrupole_coupling_size_MHz": 2.69, "highest_NQR_line_MHz": 1.37}, "Na3": {"Vzz_1e21_V_per_m2": -1.19, "asymmetry": 0.9, "Vzz_axis": "towards a neighbouring O", "isotope": "23Na", "quadrupole_coupling_size_MHz": 3.0, "highest_NQR_line_MHz": 1.69}, "N": {"Vzz_1e21_V_per_m2": -0.181, "asymmetry": 0.33, "isotope": "14N", "quadrupole_coupling_size_MHz": 0.089, "highest_NQR_line_MHz": 0.074}, "O1": {"Vzz_1e21_V_per_m2": 27.3, "asymmetry": 0.03, "isotope": "17O", "quadrupole_coupling_size_MHz": 16.9, "highest_NQR_line_MHz": 5.08}, "O2": {"Vzz_1e21_V_per_m2": 26.4, "asymmetry": 0.04, "isotope": "17O", "quadrupole_coupling_size_MHz": 16.3, "highest_NQR_line_MHz": 4.89}, "O3": {"Vzz_1e21_V_per_m2": 26.4, "asymmetry": 0.01, "isotope": "17O", "quadrupole_coupling_size_MHz": 16.4, "highest_NQR_line_MHz": 4.91}, "O4": {"Vzz_1e21_V_per_m2": 26.2, "asymmetry": 0.01, "isotope": "17O", "quadrupole_coupling_size_MHz": 16.2, "highest_NQR_line_MHz": 4.87}}}, "ground_state": {"method": "r²SCAN", "program": "dft", "energy_above_hull_meV_per_atom": 0, "magnetic_order": "none"}, "notes_on_the_results": {"notes": ["Where the asymmetry is near 1, Vzz's sign and axis say little."]}, "run_times": {"this_property": ["r²SCAN single point with electric field gradients (64 atoms, 54 k-points): 22 s on 16 vCPUs (Intel Xeon)."]}}